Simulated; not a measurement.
{"formula": "Ag2Mn3V3O12", "space_group": "C2/c", "property": "surface energy and work function", "of": {"face": "(1 1 0)", "terminations": ["half a plane of Ag, with 2 O at 0.13 Å beneath it as cut", "half a plane of Ag, with 2 O at 0.13 Å beneath it as cut"]}, "method": {"name": "r²SCAN on a slab", "program": "dft", "known_error": "In our r²SCAN tests on four faces of Fe and Ni, work functions were 0.25 to 1.0 eV too low, and Fe's mean surface energy matched measurement; other magnets' are untested."}, "notes": ["The slab was started in the crystal's magnetic order, and no other was tried at the face.", "The surface stress is rough: in our test on one face of a metal, it went from 0.8 to 1.9 N/m with the mesh and the thickness.", "The moments are sizes, for each element's outermost atoms, however deep those lie. Each is within a sphere whose radius is about 0.4 of its atom's shortest bond, so a change in that bond at the face changes the value by that alone.", "The cut leaves half of one plane on each side, and a face that ends in a whole plane can have very different values.", "The cut breaks 10.3 Ag–O (2.42 to 2.54 Å) and 10.3 Mn–O (1.97 to 2.20 Å) bonds per nm², for the two new faces together.", "The slab's two sides end in the same planes, but their atoms may lie differently, so its energy and stress are their means, and any pair of numbers has one for each.", "In r²SCAN+U (U = 1.7 eV on Mn and 1 eV on V) the crystal has a gap of 0.32 eV. Here it's relaxed and cut without the U, which our slabs keep only for closed shells, or for magnets with a clear gap. The slab's d or f electrons may still have settled in other orbitals than the crystal's, which isn't checked directly.", "The slab's atoms weren't shaken in DFT, so any distortion that orders the orbitals at the face may have been missed. In our tests with a U on six faces whose ions have a choice of orbitals, shaking lowered two surface energies, by 12 and 23%.", "The slab is bare and stoichiometric. A learned potential (PET-OMat) chose its cut and starting positions, from which r²SCAN relaxed it, with its middle held. A reconstruction may have been missed, and no other thickness was tried.", "The remaining notes are on the crystal's structure and ground state.", "r²SCAN can choose the wrong magnetic order, or give one to a crystal that really has none."], "caution": "The crystal's structure or ground state is in some doubt; see the notes after the results.", "structure": {"cell": {"a": 11.782, "b": 13.063, "c": 6.821, "beta": 111.79}, "sites": [["Ag", "4a", 0, 0, 0], ["Ag", "4e", 0, 0.495, 0.25], ["Mn", "4e", 0, 0.7691, 0.25], ["Mn", "8f", 0.2096, 0.3384, 0.6198], ["V", "4e", 0, 0.2079, 0.25], ["V", "8f", 0.2281, 0.3881, 0.1201], ["O", "8f", 0.0412, 0.2801, 0.4825], ["O", "8f", 0.1155, 0.1274, 0.252], ["O", "8f", 0.1204, 0.101, 0.825], ["O", "8f", 0.159, 0.4934, 0.6014], ["O", "8f", 0.1604, 0.3257, 0.8791], ["O", "8f", 0.2161, 0.3182, 0.3286]], "relaxed_in": "r²SCAN", "starting_structure": "a calculated one from the Materials Project", "slab": {"atoms": 80, "thickness_A": 16.8, "surface_cell": {"a": 6.82, "b": 8.8, "gamma": 75.6}}}, "values": {"mean_surface_energy_J_per_m2": 0.65, "work_function_eV": [5.32, 5.2], "mean_tensile_surface_stress_averaged_over_directions_N_per_m": 0.2, "outer_atoms_move_out_from_slab_middle_A": [{"Ag": -0.52}, {"Ag": -0.59}], "moment_within_spheres_of_topmost_atoms_μB": [{"Mn": 3.8}, {"Mn": 3.78}], "their_moment_within_spheres_in_the_crystal_μB": [{"Mn": 3.63}, {"Mn": 3.63}]}, "ground_state": {"method": "r²SCAN", "program": "dft", "energy_above_hull_meV_per_atom": 36, "magnetic_order": "ferromagnetic"}, "notes_on_the_results": {"notes": ["Another cut of this face gives 0.71 J/m², as the mean of its two sides.", "The remaining notes are on the crystal's structure and ground state.", "Without a U, the gap in r²SCAN of a compound with moments on an open d shell can be several times too narrow."]}, "run_times": {"this_property": ["The learned potential PET-OMat, first guess at the structure, which DFT may not use (40 atoms): 12 s on 4 vCPUs (AMD EPYC).", "The learned potential PET-OMat, screening and relaxations of candidate slabs, 4 runs: from 3.7 min (at most 96 atoms, 1 face) to 13 min (at most 144 atoms, 6 faces) on 16 vCPUs (AMD EPYC), summing to 26 min.", "r²SCAN relaxation in a fixed cell, 5 runs (80 atoms, spin-polarised, cell with vacuum): from 5.1 min (24 k-points, 8 steps) to 15 min (25 k-points, 10 steps) on 16 vCPUs (AMD EPYC), summing to 55 min.", "r²SCAN single point, 8 runs (spin-polarised): from 3.5 min (40 atoms, 400 k-points) to 11 min (80 atoms, 49 k-points, cell with vacuum) on 16 vCPUs (AMD EPYC), summing to 52 min.", "r²SCAN single point with band energies (80 atoms, 49 k-points, bands at 20 k-points, spin-polarised, cell with vacuum): 9.1 min on 16 vCPUs (AMD EPYC).", "Together these used 38 vCPU-hours.", "These runs were for 5 cuts of its faces together."]}}